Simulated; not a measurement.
{"formula": "K3AuS2", "space_group": "R-3c", "property": "refractive index and optical absorption", "method": {"name": "r²SCAN+rVV10 by independent particles, moved to HSE06's gap, without excitons, local fields, phonons or spin–orbit coupling", "program": "dft", "known_error": "In our tests on 54 crystals with direct gaps over 1.2 eV, it missed the refractive index measured below the gap by 3% on average, while Abbe numbers were about a quarter too high, and absorption near the edge was often only half the measured."}, "notes": ["If p, d or f levels of Au form a band edge, spin–orbit coupling mixes them, which can brighten a weak or forbidden transition, though not one that parity forbids.", "The onsets share the error of HSE06's gap. In our tests on 150 semiconductors to which it gave 1 to 4 eV, HSE06 missed the measured gap by 0.3 eV on average, and was up to about 1 eV too narrow in ionic ones.", "The remaining notes are on the crystal's structure and ground state.", "The gap in r²SCAN+rVV10 is typically 20 to 30% too narrow, by our tests."], "caution": "Some of these results are doubtful; see the notes after them.", "structure": {"cell": {"a": 8.539, "c": 17.568}, "sites": [["K", "18e", 0.284, 0, 0.25], ["Au", "6b", 0, 0, 0], ["S", "12c", 0, 0, 0.1317]], "relaxed_in": "r²SCAN+rVV10", "starting_structure": "a calculated one, made by putting other elements into a structure from the Materials Project or the Crystallography Open Database and relaxing it with the learned potential PET-OMat"}, "values": {"refractive_index_at_long_wavelengths": 1.91, "electronic_permittivity": 3.66, "refractive_index_at_589_nm": 1.99, "refractive_index_at_589_nm_by_polarisation": {"across c": 1.86, "along c": 2.23}, "birefringence_at_long_wavelengths": 0.311, "birefringence_at_589_nm": 0.366, "abbe_number": 16, "onset_of_direct_absorption_at_1_per_μm_eV": 3.99, "onset_above_band_gap_eV": 0.41, "onset_of_direct_absorption_at_10_per_μm_eV": 4.34, "direct_absorption_at_589_nm_per_μm": 0, "efficiency_of_an_ideal_solar_cell_0.5_μm_thick_by_direct_absorption_percent": 0.1}, "ground_state": {"method": "r²SCAN+rVV10", "program": "dft", "energy_above_hull_meV_per_atom": 0, "magnetic_order": "none"}, "notes_on_the_results": {"notes": ["Every transition is moved up by 0.72 eV, which makes the least direct gap 3.65 eV, as in HSE06. The band gap in HSE06 is 3.58 eV, and without phonons nothing is absorbed between the two.", "The transition across r²SCAN+rVV10's least direct gap, at Γ, is forbidden or nearly so: its Kane energy 2|p|²/m is under 0.01 eV. The first transition at that point whose mean Kane energy is 1 eV or more lies 0.68 eV higher.", "Direct absorption that is under 1 per μm, but can still matter in a thick piece, begins at the least direct gap of 3.65 eV.", "The polarisations' onsets lie close together: their spread, from where one reaches 1 per μm to where all do, is 0.06 eV.", "Up to 11 eV, the mean ε₂, smoothed by 0.1 eV, has peaks of 5.0 at 4.7 eV, 6.3 at 6.7 eV, 6.2 at 7.1 eV and 1.9 at 9.2 eV.", "Spin–orbit coupling, which is left out, narrows the least direct gap by 0.09 eV, and may move the onsets by as much."]}, "run_times": {"this_property": ["HSE06 single point with band energies (12 atoms, 3×3×3 k-mesh, bands at 3 k-points): 14 s on 16 vCPUs (AMD EPYC).", "r²SCAN+rVV10 single point with independent-particle optics (12 atoms, 50 k-points, 123 bands, k·p interpolation between the k-points): 51 s on 4 vCPUs (Intel Xeon).", "r²SCAN+rVV10 single point with independent-particle optics (12 atoms, 50 k-points, 1 k-point for the optics, 28 empty bands): 27 s on 4 vCPUs (Intel Xeon).", "Together these used 8.9 vCPU-minutes."]}}